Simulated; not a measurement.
{"series": "H atoms through sheets with no defect", "what_changes": "the sheet", "about": "These values are gathered from the members' own records, and the series may have further members that aren't given here. A pair of members is compared in the methods that have both. The methods disagree on it if two put it in opposite orders, each by more than any stated margin, and it's otherwise too close to tell if one is within that margin. Signs are counted likewise. A percentage is null where the mean size is within the margin. Agreement between methods doesn't show that they're right.", "quantities": [{"quantity": "the barrier for one neutral atom to pass through, from where it lands on the upper face (0 where it falls into the opening; a low one can hide a deep trap, as it leaves out the energy to get away), in eV", "methods_and_checks": ["Plane-wave PAW DFT in VASP 6.6.1, on a neutral, free-standing sheet. r²SCAN+rVV10 (in TaS₂ and NbS₂, rev-vdW-DF2) relaxed the minima and paths, which the learned potential PET-MAD-S 1.6 proposed, and the other functionals are single points at its structures. Energies are static, with no zero-point terms. This kind missed its only measured barrier: r²SCAN+rVV10 gives 4.2 eV for H through flat graphene, four times the 1.0 eV that one lab infers for it (Sun et al., arXiv:1912.09220), perhaps of another process. H's binding to graphene is within 3% of a value inferred from its lifetime on graphite, and Si's bond in graphene's vacancy within 4% of its imaged length. Six of seven observed sites or moments are right. The exception is H on h-BN, which is seen on B in a thin film, and here rests unbonded. Nothing is checked for the chalcogenides, or for a barrier at a defect. The search can miss a lower path or minimum. Two random cases that were searched again, harder and from another seed, gave the same within 1 meV, which is too few to say how often. The cell's size is still untested for atoms. The other functionals are at the main one's lattice constant, so part of their spread is strain. In graphene and h-BN, RPBE gains about 0.8 eV for each Å by which the sheet's bonds lengthen in all, which can be most of a low barrier, and rev-vdW-DF2 a third of that. "], "members": [{"member": "graphene", "note": "In r²SCAN+rVV10 the top lies 3.4 eV over the free atom, so a landed atom leaves the sheet more easily than it passes, unless leaving has as high a barrier, which wasn't calculated.", "r²SCAN+rVV10": 4.22, "HSE06+D3(BJ)": 4.3, "rev-vdW-DF2": 4.13, "RPBE+D3(0)": 4.21}, {"member": "hexagonal bilayer SiO₂", "r²SCAN+rVV10": 0.03, "HSE06+D3(BJ)": 0.08, "rev-vdW-DF2": 0.05, "RPBE+D3(0)": 0.05}, {"member": "monolayer 1H-MoS₂", "note": "In r²SCAN+rVV10 the top lies 0.2 eV over the free atom, so a landed atom leaves the sheet more easily than it passes, unless leaving has as high a barrier, which wasn't calculated.", "r²SCAN+rVV10": 0.98, "HSE06+D3(BJ)": 0.95, "rev-vdW-DF2": 0.9, "RPBE+D3(0)": 0.93}, {"member": "monolayer 1H-WSe₂", "note": "A trap lies on the path, out of which the atom has to climb about 1.4 eV in r²SCAN+rVV10, more than the barrier from above. In r²SCAN+rVV10 the top lies 0.4 eV over the free atom, so a landed atom leaves the sheet more easily than it passes, unless leaving has as high a barrier, which wasn't calculated.", "r²SCAN+rVV10": 0.81, "HSE06+D3(BJ)": 0.76, "rev-vdW-DF2": 0.76, "RPBE+D3(0)": 0.75}, {"member": "monolayer 1H-WS₂", "note": "In r²SCAN+rVV10 the top lies 0.5 eV over the free atom, so a landed atom leaves the sheet more easily than it passes, unless leaving has as high a barrier, which wasn't calculated.", "r²SCAN+rVV10": 1.01, "HSE06+D3(BJ)": 1.04, "rev-vdW-DF2": 0.9, "RPBE+D3(0)": 0.92}, {"member": "monolayer h-BN", "note": "In r²SCAN+rVV10 the top lies 2.9 eV over the free atom, so a landed atom leaves the sheet more easily than it passes, unless leaving has as high a barrier, which wasn't calculated.", "r²SCAN+rVV10": 2.98, "HSE06+D3(BJ)": 3.21, "rev-vdW-DF2": 2.89, "RPBE+D3(0)": 2.82}], "agreement": {"margin": 0.1, "all methods": {"on_each_member's_sign": {"agree": 5, "disagree": 0, "too_close_to_tell": 1}, "on_each_pair's_order": {"agree": 14, "disagree": 0, "too_close_to_tell": 1}}, "HSE06+D3(BJ) against r²SCAN+rVV10": {"on_each_member's_sign": {"agree": 5, "disagree": 0, "too_close_to_tell": 1}, "on_each_pair's_order": {"agree": 14, "disagree": 0, "too_close_to_tell": 1}, "mean_difference": 0.0517, "mean_absolute_difference_as_percent_of_the_mean_size": 4.7, "mean_absolute_difference_in_changes_between_members_as_percent_of_their_mean_size": 6.4}, "rev-vdW-DF2 against r²SCAN+rVV10": {"on_each_member's_sign": {"agree": 5, "disagree": 0, "too_close_to_tell": 1}, "on_each_pair's_order": {"agree": 14, "disagree": 0, "too_close_to_tell": 1}, "mean_difference": -0.0667, "mean_absolute_difference_as_percent_of_the_mean_size": 4.4, "mean_absolute_difference_in_changes_between_members_as_percent_of_their_mean_size": 2.8}, "RPBE+D3(0) against r²SCAN+rVV10": {"on_each_member's_sign": {"agree": 5, "disagree": 0, "too_close_to_tell": 1}, "on_each_pair's_order": {"agree": 14, "disagree": 0, "too_close_to_tell": 1}, "mean_difference": -0.0583, "mean_absolute_difference_as_percent_of_the_mean_size": 3.9, "mean_absolute_difference_in_changes_between_members_as_percent_of_their_mean_size": 4.2}}}, {"quantity": "the atom's binding energy in the deepest minimum that was found at the opening with the sheet's atoms in their places, from the free atom (positive where it binds), in eV", "methods_and_checks": ["Plane-wave PAW DFT in VASP 6.6.1, on a neutral, free-standing sheet. r²SCAN+rVV10 (in TaS₂ and NbS₂, rev-vdW-DF2) relaxed the minima and paths, which the learned potential PET-MAD-S 1.6 proposed, and the other functionals are single points at its structures. Energies are static, with no zero-point terms. This kind missed its only measured barrier: r²SCAN+rVV10 gives 4.2 eV for H through flat graphene, four times the 1.0 eV that one lab infers for it (Sun et al., arXiv:1912.09220), perhaps of another process. H's binding to graphene is within 3% of a value inferred from its lifetime on graphite, and Si's bond in graphene's vacancy within 4% of its imaged length. Six of seven observed sites or moments are right. The exception is H on h-BN, which is seen on B in a thin film, and here rests unbonded. Nothing is checked for the chalcogenides, or for a barrier at a defect. The search can miss a lower path or minimum. Two random cases that were searched again, harder and from another seed, gave the same within 1 meV, which is too few to say how often. The cell's size is still untested for atoms. The other functionals are at the main one's lattice constant, so part of their spread is strain. In graphene and h-BN, RPBE gains about 0.8 eV for each Å by which the sheet's bonds lengthen in all, which can be most of a low barrier, and rev-vdW-DF2 a third of that. "], "members": [{"member": "graphene", "r²SCAN+rVV10": 0.85, "HSE06+D3(BJ)": 0.77, "rev-vdW-DF2": 0.95, "RPBE+D3(0)": 0.83}, {"member": "hexagonal bilayer SiO₂", "r²SCAN+rVV10": 0.2, "HSE06+D3(BJ)": 0.1, "rev-vdW-DF2": 0.16, "RPBE+D3(0)": 0.12}, {"member": "monolayer 1H-MoS₂", "r²SCAN+rVV10": 0.76, "HSE06+D3(BJ)": 0.77, "rev-vdW-DF2": 0.78, "RPBE+D3(0)": 0.68}, {"member": "monolayer 1H-WSe₂", "r²SCAN+rVV10": 0.92, "HSE06+D3(BJ)": 0.91, "rev-vdW-DF2": 1.03, "RPBE+D3(0)": 0.88}, {"member": "monolayer 1H-WS₂", "r²SCAN+rVV10": 0.46, "HSE06+D3(BJ)": 0.41, "rev-vdW-DF2": 0.54, "RPBE+D3(0)": 0.46}, {"member": "monolayer h-BN", "r²SCAN+rVV10": 0.07, "HSE06+D3(BJ)": 0.03, "rev-vdW-DF2": 0.07, "RPBE+D3(0)": 0.05}], "agreement": {"margin": 0.1, "all methods": {"on_each_member's_sign": {"agree": 4, "disagree": 0, "too_close_to_tell": 2}, "on_each_pair's_order": {"agree": 12, "disagree": 0, "too_close_to_tell": 3}}, "HSE06+D3(BJ) against r²SCAN+rVV10": {"on_each_member's_sign": {"agree": 4, "disagree": 0, "too_close_to_tell": 2}, "on_each_pair's_order": {"agree": 12, "disagree": 0, "too_close_to_tell": 3}, "mean_difference": -0.045, "mean_absolute_difference_as_percent_of_the_mean_size": 8.9, "mean_absolute_difference_in_changes_between_members_as_percent_of_their_mean_size": 11.8}, "rev-vdW-DF2 against r²SCAN+rVV10": {"on_each_member's_sign": {"agree": 5, "disagree": 0, "too_close_to_tell": 1}, "on_each_pair's_order": {"agree": 12, "disagree": 0, "too_close_to_tell": 3}, "mean_difference": 0.045, "mean_absolute_difference_as_percent_of_the_mean_size": 10.7, "mean_absolute_difference_in_changes_between_members_as_percent_of_their_mean_size": 17.1}, "RPBE+D3(0) against r²SCAN+rVV10": {"on_each_member's_sign": {"agree": 5, "disagree": 0, "too_close_to_tell": 1}, "on_each_pair's_order": {"agree": 12, "disagree": 0, "too_close_to_tell": 3}, "mean_difference": -0.04, "mean_absolute_difference_as_percent_of_the_mean_size": 7.4, "mean_absolute_difference_in_changes_between_members_as_percent_of_their_mean_size": 9.2}}}]}